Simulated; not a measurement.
{"formula": "Ni2HfGeO6", "space_group": "R3", "property": "phonon spectrum", "method": {"name": "harmonic phonons by finite displacements in r²SCAN+U", "program": "The DFT code for the forces and phonopy 4.13 for the interpolation, with our own scripts for the force constants and sums", "known_error": "In our tests of r²SCAN on magnetic insulators, mostly with a U, the highest optical frequency at Γ, without any longitudinal shift, was typically 1% from the measured one and at worst 35% (17 crystals), and the entropy, which lacks the spins' part, up to 22% too low (4)."}, "notes": ["The force constants are from frozen waves at 4 distinct wavevectors, on a superlattice that is at least 10 Å across.", "The LO–TO splitting is from Born charges and ε∞ found by perturbation theory with PBEsol+U, on the crystal as relaxed in PBEsol+U, with a U of 6.2 eV on Ni, so the longitudinal modes and the highest frequency are less sure than the rest.", "The optical frequencies at Γ are without the shift of the longitudinal modes.", "The sums over the modes are given whether or not the crystal survives to each temperature, and leave out anharmonicity, thermal expansion and the spins' part.", "The forces are those of its calculated ferrimagnetic order at 0 K.", "An instability between the calculated wavevectors could be missed, as could a weak one to a uniform strain.", "The Debye temperature is that of a Debye spectrum with the same mean frequency, and can lie far from the usual one, which rests on the sound waves.", "The dispersion's lines are in the reciprocal axes of the conventional cell, and run from Γ up to the wave that doubles the primitive cell. A point with * is interpolated, which is least sure for the lowest branches, and can make a real mode imaginary. At ζ = 0 the longitudinal modes have their shift for that direction.", "Wavevectors q are in the reciprocal axes of the conventional cell.", "The values leave out spin–orbit coupling.", "The remaining notes are on the crystal's structure and ground state.", "In our tests on oxides of divalent Mn or Ni, the gap in r²SCAN with a U was mostly too narrow, by up to 1.8 eV.", "r²SCAN+U can choose the wrong magnetic order, or give one to a crystal that really has none."], "values": {"has_imaginary_modes": false, "highest_frequency_cm-1": 757, "optical_frequencies_at_gamma_cm-1": [159, 176, 176, 215, 228, 228, 285, 285, 294, 303, 303, 340, 348, 348, 413, 413, 415, 452, 476, 476, 555, 569, 569, 591, 634, 634, 756], "highest_longitudinal_frequency_at_gamma_cm-1": 757, "frequencies_at_zone_boundary_cm-1": {"q = (0, 1/2, 1)": [101, 108, 123, 160, 171, 193, 196, 207, 239, 247, 284, 298, 309, 332, 355, 360, 366, 397, 409, 448, 470, 486, 506, 526, 573, 589, 616, 632, 716, 736], "q = (1/2, 0, 1/2)": [108, 117, 128, 148, 163, 191, 225, 233, 237, 263, 267, 290, 298, 308, 330, 358, 396, 405, 413, 424, 470, 483, 491, 511, 550, 613, 615, 653, 724, 742], "q = (0, 0, 3/2)": [112, 112, 141, 143, 143, 198, 225, 229, 229, 248, 289, 289, 323, 323, 347, 347, 366, 421, 426, 426, 456, 456, 536, 557, 557, 562, 641, 641, 723, 743]}, "dispersion_cm-1": {"(ζ, 0, 0)": {"ζ = 0": [0, 0, 0, 159, 176, 188, 215, 228, 228, 285, 288, 294, 303, 304, 340, 348, 369, 413, 415, 452, 454, 476, 540, 555, 569, 591, 604, 634, 710, 756], "ζ = 3/4*": [99, 103, 133, 164, 170, 186, 201, 217, 232, 268, 284, 293, 312, 317, 344, 357, 380, 395, 418, 444, 463, 474, 519, 527, 566, 587, 612, 648, 723, 741], "ζ = 3/2": [101, 108, 123, 160, 171, 193, 196, 207, 239, 247, 284, 298, 309, 332, 355, 360, 366, 397, 409, 448, 470, 486, 506, 526, 573, 589, 616, 632, 716, 736]}, "(ζ, ζ, 0)": {"ζ = 0": [0, 0, 0, 159, 176, 188, 215, 228, 228, 285, 288, 294, 303, 304, 340, 348, 369, 413, 415, 452, 454, 476, 540, 555, 569, 591, 604, 634, 710, 756], "ζ = 1/3*": [107, 118, 126, 155, 167, 188, 195, 215, 247, 267, 277, 293, 302, 316, 341, 369, 384, 400, 421, 431, 463, 479, 493, 516, 564, 592, 626, 641, 729, 733], "ζ = 1/2": [101, 108, 123, 160, 171, 193, 196, 207, 239, 247, 284, 298, 309, 332, 355, 360, 366, 397, 409, 448, 470, 486, 506, 526, 573, 589, 616, 632, 716, 736]}, "(0, 0, ζ)": {"ζ = 0": [0, 0, 0, 163, 176, 176, 221, 228, 228, 285, 285, 303, 303, 313, 348, 348, 398, 413, 413, 418, 476, 476, 508, 566, 569, 569, 634, 634, 702, 757], "ζ = 3/4*": [69, 71, 115, 163, 166, 169, 216, 218, 233, 290, 290, 290, 309, 310, 348, 351, 380, 415, 420, 421, 465, 469, 522, 559, 564, 568, 630, 645, 710, 753], "ζ = 3/2": [112, 112, 141, 143, 143, 198, 225, 229, 229, 248, 289, 289, 323, 323, 347, 347, 366, 421, 426, 426, 456, 456, 536, 557, 557, 562, 641, 641, 723, 743]}}, "density_of_states": {"bin_width_cm-1": 40, "percent_of_modes": [0, 1, 6, 6, 8, 8, 5, 12, 6, 7, 7, 6, 5, 3, 5, 5, 2, 1, 6]}, "mean_frequency_cm-1": 372, "mean_frequency_by_element_cm-1": {"Ni": 229, "Hf": 158, "Ge": 275, "O": 471}, "debye_temperature_of_the_mean_frequency_K": 713, "widest_gap_cm-1": 49, "branch_groups": [{"branches": 28, "range_cm-1": [0, 653], "kinetic_energy_percent": {"O": 57, "Ni": 21, "Ge": 11, "Hf": 11}}, {"branches": 2, "range_cm-1": [702, 757], "kinetic_energy_percent": {"O": 96}}], "zero_point_energy_meV_per_atom": 69.1, "vibrational_free_energy_meV_per_atom": {"50 K": 69, "100 K": 68, "200 K": 61, "298 K": 46, "600 K": -34, "1000 K": -195}, "vibrational_entropy_J_per_K_mol_atoms": {"50 K": 0.7, "100 K": 3.5, "200 K": 10.7, "298 K": 17.4, "600 K": 32.3, "1000 K": 44.4}, "isochoric_heat_capacity_J_per_K_mol_atoms": {"50 K": 1.9, "100 K": 6.7, "200 K": 14.6, "298 K": 18.8, "600 K": 23.1, "1000 K": 24.2}, "isochoric_specific_heat_at_298_K_J_per_g_K": 0.405, "mean_on_site_force_constant_N_per_m": {"Ni": 205, "Hf": 363, "Ge": 386, "O": 230}, "rms_displacement_along_one_axis_at_298_K_Å": {"Ni": 0.062, "Hf": 0.055, "Ge": 0.053, "O": 0.067}, "rms_displacement_along_one_axis_at_0_K_Å": {"Ni": 0.038, "Hf": 0.027, "Ge": 0.032, "O": 0.051}, "rms_displacement_by_axis_at_298_K_Å": {"Ni": {"c": 0.064, "perpendicular to c": 0.061}, "Hf": {"c": 0.055, "perpendicular to c": 0.055}, "Ge": {"c": 0.055, "perpendicular to c": 0.053}, "O": {"c": 0.07, "perpendicular to c": 0.066}}}, "structure": {"cell": {"a": 5.088, "c": 13.811}, "sites": [["Ni", "3a", 0, 0, 0], ["Ni", "3a", 0, 0, 0.4951], ["Hf", "3a", 0, 0, 0.2031], ["Ge", "3a", 0, 0, 0.6987], ["O", "9b", 0.0331, 0.335, 0.7646], ["O", "9b", 0.0464, 0.6756, 0.272]], "relaxed_in": "r²SCAN+U (U = 2.4 eV on Ni)", "starting_structure": "a calculated one from the Alexandria database"}, "ground_state": {"method": "r²SCAN+U", "program": "dft", "energy_above_hull_meV_per_atom": 88, "magnetic_order": "ferrimagnetic"}, "notes_on_the_results": {"notes": ["The zone's boundary is listed only where a wave doubles the cell. The softest mode there has 71% of its kinetic energy on Hf and 12% on Ni. Hf moves furthest.", "The remaining notes are on the crystal's structure and ground state.", "Its opposed Ni moments are equal, as in an antiferromagnet, and it counts as ferrimagnetic only because no symmetry relates their sites."]}, "run_times": {"this_property": ["r²SCAN+U single point, 21 runs (10 atoms, 128 k-points, spin-polarised): 36 to 70 s each on 4 vCPUs (Intel Xeon), summing to 21 min.", "r²SCAN+U single point, 72 runs (20 atoms, 64 k-points, spin-polarised): 19 to 48 s each on 16 vCPUs (Intel Xeon), summing to 41 min.", "PBEsol+U single point, 2 runs (10 atoms, spin-polarised): 17 s (98 k-points) and 43 s (432 k-points) on 4 vCPUs (Intel Xeon).", "PBEsol+U relaxation (10 atoms, 98 k-points, spin-polarised, 6 steps): 26 s on 4 vCPUs (Intel Xeon).", "PBEsol+U single point with band energies (10 atoms, 432 k-points, bands at 92 k-points, spin-polarised): 16 s on 16 vCPUs (Intel Xeon).", "PBEsol+U single point with band energies, 2 runs (10 atoms, 432 k-points, spin-polarised): 41 s (bands at 55 k-points) and 53 s (bands at 45 k-points) on 4 vCPUs (Intel Xeon).", "PBEsol+U DFPT permittivity and Born charges with their ground state (10 atoms, 98 k-points, further k-points of its own for the field's response, spin-polarised): 12 s on 16 vCPUs (AMD EPYC).", "phonopy, phonon spectrum and thermal properties from given force constants (10 atoms): 6 s on 4 vCPUs (Intel Xeon).", "phonopy, phonon density of states from given force constants (10 atoms): 3 s on 4 vCPUs (Intel Xeon).", "phonopy, phonon dispersion from given force constants (10 atoms): 2 s on 4 vCPUs (Intel Xeon).", "Together these used 13 vCPU-hours."]}}